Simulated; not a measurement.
{"reaction": "[Al(OEt)3]2 → 2 Al(OEt)3", "what": "Splitting the dimer of triethoxoaluminium, in the gas", "ligands": {"OEt": "ethoxo"}, "about": "Each species is calculated as one uncharged molecule in vacuum, in its lowest form found, whatever its form in a real solid, liquid or vapour. Molecules are chosen to fill series, and some have never been made.", "series": ["Splitting the dimer of M(OEt)3, in the gas", "Splitting the dimer of AlZ3, in the gas"], "method": {"program": "The DFT code, in Gaussian basis sets, with all electrons and scalar relativity (X2C).", "structures": "Shapes, conformers and spins were searched with the learned potential OrbMol-v2. The lowest few of each spin were then relaxed in PBE0-D3(BJ), which also gave the harmonic vibrations. That used x2c-TZVPPall on C and H, and the energies' basis on other atoms.", "energies": "Single points on those structures, each with a search for lower electronic states, in x2c-TZVPPall (quadruple zeta from K on) with added diffuse functions, and with no counterpoise correction. Open shells are unrestricted, and so is a singlet where that lowers it. Each species has the spin that is lowest in ωB97M-V, which is the main method. ωB97M(2) is a double hybrid.", "thermal_terms": "An ideal gas at 1 bar, of rigid rotors with PBE0-D3(BJ)'s unscaled harmonic vibrations. The entropy of modes under about 100 cm⁻¹ is damped by Grimme's formula. Only one conformer counts, so entropies and free energies of floppy molecules are rough. All the methods share these terms, and the spin–orbit shift.", "charges_and_bond_orders": "Intrinsic charges and spin populations come from the DFT code's own form of intrinsic atomic orbitals, and bond orders are Wiberg–Mayer indices in similar orbitals.", "spin_orbit_coupling": "Only degenerate radicals' first-order lowering is counted, from their PBE0 orbitals, or for a free atom from the DFT code's built-in PBE atom."}, "check_against_measurements": "This reaction counts as unchecked, as the check had too few cases like it. On 20 measured enthalpies of splitting dimers (halides of Li, Na, K, Al, Ga, In, Sn and Fe, and Al2Me6), ωB97M-V is off by a mean of 5 kJ/mol (3.1%), and passes the marks that were set beforehand.", "check_of_the_search": "Of 139 random reactions that were searched again, with 2.5 times the effort and other random starts, 0 of 263 species and 2 of 32 saddles came out over 4 kJ/mol lower. The largest fall in a barrier was 41 kJ/mol (13%). The reaction enthalpies moved by a mean of 0.1 kJ/mol (0.04%). That leaves out 1 whose repeat hadn't ended.", "products_less_reactants": {"enthalpy_at_298_K_kJ_per_mol": {"ωB97M-V": 281.3, "PBE0-D3(BJ)": 279.7, "r²SCAN-D4": 281.2, "ωB97M(2)": 274.3}, "agreement": "The 4 values agree on its sign. They span 7 kJ/mol, or 2% of ωB97M-V's.", "its_parts_kJ_per_mol": {"ωB97M-V electronic energy": 287.9, "spin–orbit shift": 0.0, "PBE0-D3(BJ) zero-point energy": -7.9, "heating to 298 K": 1.3}, "PBE0-D3(BJ)_entropy_at_298_K_J_per_mol_K": 221, "ωB97M-V_Gibbs_energy_at_1_bar_kJ_per_mol": {"298 K": 215, "500 K": 170, "700 K": 125}, "D3(BJ)_dispersion's_part_of_PBE0's_value_kJ_per_mol": 41.8}, "ceilings_on_the_rate": {"method": "A rough ceiling, as no path was searched: the equilibrium constant, times the rate at which the two products would rejoin if every collision of hard spheres 5 Å across did so, and at most kT/h. A barrier to rejoining, a change of spin or the need to line up makes the real rate lower, perhaps by powers of ten. It's the forward rate alone, in the high-pressure limit, so a small molecule at a reactor's pressure can be far slower, and a surface far faster. The rates aren't checked against measurements, and an error of 10 kJ/mol changes one 8-fold at 300 °C. The methods share their entropies, whose error can be tenfold too, and isn't in the spread.", "200 °C": {"log10_of_the_rate_per_s": {"ωB97M-V": -10.1, "PBE0-D3(BJ)": -9.9, "r²SCAN-D4": -10.1, "ωB97M(2)": -9.3}, "spread_across_methods_in_powers_of_ten": 0.8, "in_ωB97M-V": {"set_by": "the products' parting", "ΔH_kJ_per_mol": 279, "log10_of_the_prefactor_of_exp(−ΔH/RT)_per_s": 20.7}}, "300 °C": {"log10_of_the_rate_per_s": {"ωB97M-V": -4.7, "PBE0-D3(BJ)": -4.5, "r²SCAN-D4": -4.7, "ωB97M(2)": -4.0}, "spread_across_methods_in_powers_of_ten": 0.6, "in_ωB97M-V": {"set_by": "the products' parting", "ΔH_kJ_per_mol": 278, "log10_of_the_prefactor_of_exp(−ΔH/RT)_per_s": 20.6}}, "400 °C": {"log10_of_the_rate_per_s": {"ωB97M-V": -0.9, "PBE0-D3(BJ)": -0.8, "r²SCAN-D4": -0.9, "ωB97M(2)": -0.4}, "spread_across_methods_in_powers_of_ten": 0.5, "in_ωB97M-V": {"set_by": "the products' parting", "ΔH_kJ_per_mol": 276, "log10_of_the_prefactor_of_exp(−ΔH/RT)_per_s": 20.5}}}, "species": [{"species": "[Al(OEt)3]2", "name": "triethoxoaluminium dimer", "formula": "C12H30Al2O6", "spin": "singlet", "starts_relaxed": {"by the learned potential": 80, "by DFT, until clearly higher": 3}, "in_PBE0-D3(BJ)": {"bonds_to_the_centre": [{"ligand": "OEt", "count": 2, "binds": "bridging", "distances_Å": {"Al–O": [1.823, 1.829]}, "sum_of_those_bonds'_orders": 0.91, "ligand's_intrinsic_charge_e": -0.38}, {"ligand": "OEt", "count": 4, "distances_Å": {"Al–O": 1.696}, "bond_order": 0.75, "relaxed_force_constant_N_per_m": 377, "ligand's_intrinsic_charge_e": -0.5}], "angles_degrees": {"O–Al–O": [81, 111, 112, 115, 117]}, "distance_between_the_centres_Å": 2.773, "bond_order_between_the_centres": 0.04, "centre's_charge_e": {"intrinsic": 1.38, "Bader": 2.55}, "dipole_moment_D": 0.13, "highest_filled_level_eV": -7.38, "orbital_gap_eV": 7.14, "zero_point_energy_kJ_per_mol": 1123.0, "entropy_at_298_K_J_per_mol_K": 775, "strongest_harmonic_infrared_bands_[cm⁻¹,km/mol]": [[725, 422], [1110, 393], [1210, 1050], [3034, 250], [3116, 269]], "atoms_Å": "Al 0.000 0.000 0.000; C -0.048 3.148 -2.783; C 0.638 2.070 -1.984; O -0.281 1.432 -1.102; H -0.451 3.921 -2.124; H 0.664 3.621 -3.461; H -0.866 2.732 -3.372; H 1.056 1.304 -2.642; H 1.456 2.484 -1.387; C -2.287 -1.971 -1.583; C -0.793 -2.036 -1.827; O -0.040 -1.509 -0.773; H -2.829 -2.457 -2.397; H -2.543 -2.485 -0.653; H -2.636 -0.937 -1.522; H -0.491 -3.080 -1.970; H -0.558 -1.511 -2.763; C 3.373 -0.445 0.042; C 2.484 -0.435 1.269; O 1.297 0.273 1.060; H 3.614 0.576 -0.262; H 4.308 -0.973 0.240; H 2.869 -0.947 -0.788; H 2.268 -1.470 1.568; H 3.016 0.032 2.105; Al -1.853 2.025 -0.394; C -1.753 -1.055 2.460; C -2.469 -0.025 1.625; O -1.572 0.593 0.710; H -1.341 -1.846 1.828; H -2.447 -1.515 3.165; H -0.936 -0.599 3.021; H -2.897 0.758 2.258; H -3.285 -0.480 1.056; C 0.408 3.977 1.273; C -1.090 3.996 1.503; O -1.818 3.520 0.408; H 0.931 4.425 2.121; H 0.662 4.550 0.378; H 0.781 2.956 1.156; H -1.416 5.022 1.707; H -1.323 3.409 2.403; C -5.226 2.222 -0.347; C -4.376 2.403 -1.588; O -3.134 1.770 -1.478; H -5.379 1.160 -0.141; H -6.204 2.692 -0.470; H -4.739 2.679 0.518; H -4.246 3.475 -1.786; H -4.897 1.982 -2.456"}}, {"species": "Al(OEt)3", "name": "triethoxoaluminium", "formula": "C6H15AlO3", "spin": "singlet", "starts_relaxed": {"by the learned potential": 48, "by DFT, until clearly higher": 3}, "in_PBE0-D3(BJ)": {"bonds_to_the_centre": [{"ligand": "OEt", "count": 3, "distances_Å": {"Al–O": 1.681}, "bond_order": 0.79, "relaxed_force_constant_N_per_m": 406, "ligand's_intrinsic_charge_e": -0.49}], "angles_degrees": {"O–Al–O": [120]}, "centre's_charge_e": {"intrinsic": 1.46, "Bader": 2.52}, "dipole_moment_D": 0.33, "highest_filled_level_eV": -7.86, "orbital_gap_eV": 7.45, "zero_point_energy_kJ_per_mol": 557.6, "entropy_at_298_K_J_per_mol_K": 498, "strongest_harmonic_infrared_bands_[cm⁻¹,km/mol]": [[775, 151], [1177, 171], [1206, 842], [3014, 214], [3122, 184]], "atoms_Å": "Al 0.000 0.000 0.000; C 3.051 0.035 -1.474; C 2.392 1.256 -0.869; O 0.999 1.114 -0.765; H 2.645 -0.167 -2.467; H 4.129 0.186 -1.570; H 2.886 -0.842 -0.844; H 2.826 1.460 0.117; H 2.590 2.134 -1.493; C -2.267 0.768 -2.423; C -2.496 0.953 -0.939; O -1.670 0.118 -0.168; H -1.240 1.032 -2.688; H -2.941 1.404 -3.002; H -2.446 -0.270 -2.711; H -2.333 2.003 -0.668; H -3.535 0.716 -0.689; C -0.558 -3.284 0.720; C 0.101 -2.293 1.655; O 0.665 -1.209 0.963; H -0.961 -4.133 1.278; H 0.164 -3.663 -0.006; H -1.382 -2.811 0.181; H -0.630 -1.936 2.390; H 0.904 -2.784 2.214"}}], "notes_on_the_results": {"remarks": ["The dimer is bridged by 2 OEt."]}, "run_times": ["search over shapes, conformers and spins, with the learned potential OrbMol-v2, 2 runs (25 to 50 atoms): 149 to 1,816 s each on 4 vCPUs (AMD EPYC, Intel Xeon).", "PBE0-D3(BJ) relaxations and vibrations, in the DFT code (50 atoms): 699 s on 32 vCPUs (AMD EPYC).", "single points in four functionals, with PBE0's charges and bond orders, in the DFT code (50 atoms): 233 s on 32 vCPUs (AMD EPYC).", "PBE0-D3(BJ) relaxations and vibrations, in the DFT code (25 atoms): 287 s on 8 vCPUs (AMD EPYC).", "single points in four functionals, with PBE0's charges and bond orders, in the DFT code (25 atoms): 148 s on 8 vCPUs (AMD EPYC)."]}